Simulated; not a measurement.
{"formula": "Ga3AlN4", "space_group": "P-43m", "property": "band gap", "method": {"name": "HSE06, without phonons or spin–orbit coupling, but for the values that name the coupling", "program": "dft", "known_error": "In our tests on 150 semiconductors to which it gave 1 to 4 eV, HSE06 missed the measured gap by 0.3 eV on average, and was up to about 1 eV too narrow in ionic ones."}, "structure": {"cell": {"a": 4.466}, "sites": [["Ga", "3c", 0, 0.5, 0.5], ["Al", "1a", 0, 0, 0], ["N", "4e", 0.2447, 0.2447, 0.2447]], "relaxed_in": "r²SCAN", "starting_structure": "a calculated one from the Open Quantum Materials Database"}, "values": {"band_gap_eV": 3.63, "gap_type": "direct", "valence_top_at": "Γ", "conduction_bottom_at": "Γ", "least_direct_gap_eV": 3.63, "band_gap_with_spin_orbit_eV": 3.62}, "measured": ["Measured on AlGa3N4 (alloy, P63mc): band gap 3.95 eV (film, 106 nm, 300 K, spectroscopic ellipsometry).", "Measured on Al0.25Ga0.75N (alloy): optical gap 4.2 eV (film, nanostructure, 10 K, approximate absorption edge, waveguide layer in GaN quantum dot heterostructure, photoluminescence excitation)."], "ground_state": {"method": "r²SCAN", "program": "dft", "energy_above_hull_meV_per_atom": 12, "band_gap_eV": 2.82, "magnetic_order": "none"}, "notes_on_the_results": {"notes": ["The gap with spin–orbit coupling is HSE06's, less the 0.01 eV that the coupling takes from the gap in r²SCAN on this structure.", "The remaining notes are on the crystal's structure and ground state.", "Another structure of this formula, one from the Materials Project in space group Pm, lies 8 meV per atom below the crystal."]}, "run_times": {"this_property": ["HSE06 single point (8 atoms, 5×5×5 k-mesh): 8 s on 16 vCPUs (AMD EPYC).", "r²SCAN+SOC single point with band energies (8 atoms, 5×5×5 k-mesh, with a search for the band edges over many further k-points): 9 s on 16 vCPUs (AMD EPYC).", "Together these used 4.5 vCPU-minutes.", "Of these, the runs added for a study of the band edges with spin–orbit coupling (methods run: r²SCAN+SOC) used 2.4 vCPU-minutes.", "A calculation may also rest on runs that weren't added for it."]}}